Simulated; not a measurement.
{"formula": "Fe2RhPd2", "space_group": "C2/m", "property": "orbital make-up of the electronic states", "method": {"name": "r²SCAN, with Löwdin's projections of the states", "program": "our DFT code", "known_error": "In our tests on 61 crystals, our DFT code and VASP agreed within 0.05 eV on a centre and 1 point on a share nine times in ten, but another choice of orbitals often changes a share by 10 to 60% of itself, and typically moves a centre by 0.1 eV, or by 0.3 for an early metal's d and 0.7 for a metal's p."}, "notes": ["Our DFT code projects the states on free atoms' orbitals, made orthogonal by Löwdin's method, and our own script averages over energy, so counts and shares are approximate.", "A shell's centre is the mean energy of the middle 80% of its filled states, over all its element's atoms, and its marks are the means around their 10% and 90% points. Its count includes its share of the bonds, so a formally empty shell has one too.", "Energies are from the Fermi level, and states are counted down to −12 eV. A shell may have gaps between its marks, so its centre is a mean and needn't be a level. Weight in a distant band can pull a mark far out, and the centre too.", "Densities of states are of both spins, and are converged to about 5%, except beside narrow peaks and in dips. Those at the Fermi level are averaged over about 0.1 eV, so beside a steep edge they take in its tail.", "The rest of the states lies in shells that aren't named, such as most elements' outer s, or in no orbital, as between the atoms. Most metals' empty p shells aren't projected on, so their neighbours' counts and shares take in part of that weight.", "The remaining notes are on the crystal's structure and ground state.", "r²SCAN puts the magnetic metals Cr, Fe and Co too low in energy beside many of their compounds, so one that has been made can seem unstable, most of all where that element is among its competing phases.", "r²SCAN can give a metal moments that are too large, or that the real one lacks, and can choose the wrong order."], "caution": "The crystal's structure or ground state is in some doubt; see the notes after the results.", "values": {"filled_shells": {"Fe 3d": {"electrons_per_atom": 6.5, "centre_eV": -3.47, "lower_mark_eV": -5.3, "upper_mark_eV": -1.0}, "Rh 4d": {"electrons_per_atom": 8.4, "centre_eV": -2.53, "lower_mark_eV": -5.1, "upper_mark_eV": -0.8}, "Pd 4d": {"electrons_per_atom": 9.3, "centre_eV": -3.37, "lower_mark_eV": -5.3, "upper_mark_eV": -1.3}}, "states_at_the_fermi_level_per_eV_per_atom": 0.59, "mean_states_per_eV_per_atom_in_ranges_from_the_fermi_level": {"−1.5 to 0 eV": 1.05, "−0.3 to 0 eV": 0.62, "0 to 0.3 eV": 0.57, "0 to 1.5 eV": 0.88}, "shares_at_the_fermi_level_percent": {"Fe 3d": 46, "Pd 4d": 17, "Rh 4d": 17, "the rest": 20}, "states_at_the_fermi_level_per_eV_per_atom_of_its_element": {"Fe 3d": 0.67, "Rh 4d": 0.49, "Pd 4d": 0.25}}, "structure": {"cell": {"a": 8.039, "b": 3.959, "c": 5.607, "beta": 129.09}, "sites": [["Fe", "4i", 0.4101, 0, 0.2118], ["Rh", "2a", 0, 0, 0], ["Pd", "4i", 0.2066, 0, 0.6224]], "relaxed_in": "r²SCAN", "starting_structure": "a calculated one from the Alexandria database"}, "ground_state": {"method": "r²SCAN", "program": "our DFT code", "energy_above_hull_meV_per_atom": 87, "magnetic_order": "ferromagnetic"}, "notes_on_the_results": {"notes": ["Within 1.5 eV of the Fermi level the density of states, per eV and atom and averaged over about 0.1 eV, is highest (1.52) at −1.25 eV. Within 1.5 eV of the Fermi level it is lowest (0.52) at −0.35 eV.", "The remaining notes are on the crystal's structure and ground state.", "The ground state leaves out spin–orbit coupling, which is strong on Rh, and can change or remove the moments, and with them the order and any gap."]}, "run_times": {"this_property": ["Our DFT code, r²SCAN single point with density of states (5 atoms, 11×11×11 k-mesh, 20×20×20 k-mesh for the density of states, spin-polarised): 93 s on 16 vCPUs (AMD EPYC)."]}}